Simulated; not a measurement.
{"material": "amorphous Al₅₂Ca₃₉Ge₉ oxide", "family": "silicate glasses and oxynitrides", "design": {"base": "Al", "second": "Ge", "second_percent": 9, "third": "Ca", "third_percent": 39, "fourth": null, "fourth_percent": 0, "nitrogen": 0}, "nominal_atomic_percent": {"Al": 22.13, "Ca": 16.6, "Ge": 3.83, "O": 57.45}, "method": "The learned potential PET-MAD-S 1.6 cooled 6 melts of about 100 atoms (starting temperature 3100 to 3700 K) at 68 to 81 K/ps, with its pressure corrected to DFT's, to 45% of their starting temperature, and then to 300 K in a few ps. r²SCAN+rVV10 then relaxed each glass's atoms and volume at 0 K. Springs kept the hot anions from pairing. So fast a quench leaves more disorder than a real glass has, and the composition may really crystallise or unmix. VASP then calculated the cells in r²SCAN+rVV10 at one k-point, without spin. A cell counts as relaxed if no force is over 0.15 eV/Å. A learned potential proposes how the ions follow a strain or a field, and directions in which it slides are pinned. That can leave one cell's modulus a fifth too high. The moduli are Voigt's averages, an upper bound. Neighbours are counted within 1.32 times the cation's usual distance to its three nearest anions, and their means are over the cations. The mean bond length averages each kind of bond's median. The formation energy is from the elements' crystals and molecules, whose runs had their own cutoff and k-meshes, with no correction. The electrons' responses are plain r²SCAN's. The spectrum is of independent electrons on a finer mesh, with the empty bands raised by HSE06's shift. Tauc's line is fitted where α is 30,000 to 200,000 per cm, and no gap is given where it ends well below the cells' lowest transitions. The index is at 633 nm, from ε∞ in a finite field, with that spectrum's dispersion.", "check_against_measurements": {"summary": "Against measurements on dense films and bulk glasses of oxides and oxynitrides, this method's mean error, and its root-mean-square error in a change, were: density 1% low and 5% (45 cases); Young's modulus 18% low and 21% (29 cases); index 1% high and 3% (34 cases); dielectric constant κ 3% low and 37% (76 cases); Tauc gap 13% low and 23% (31 cases, and 1 with no value). Over amorphous materials of all sorts, they were 1% high and 2% for 50 bond lengths, and 1% high and 13% for 53 coordination numbers. No formation energy or thermal conductivity was compared.", "properties": {"density": {"bar": "met", "least_change_taken_as_resolved": "12%"}, "Young's modulus": {"bar": "missed, with an error in a change of 21% (23% among films), against a bar of 11% and 64% for predicting no change", "least_change_taken_as_resolved": "26%"}, "refractive index": {"bar": "missed, with an error in a change of 4.1% among films, against a bar of 3.5% and 19% for predicting no change", "least_change_taken_as_resolved": "7%"}, "dielectric constant κ": {"bar": "missed, with an error in a change of 37% (45% among films), against a bar of 15% and 90% for predicting no change", "least_change_taken_as_resolved": "57%"}, "Tauc gap": {"bar": "missed, with an error in a change of 23%, against a bar of 9% and 39% for predicting no change", "least_change_taken_as_resolved": "26%"}, "mean bond length": {"bar": "missed, with an error in a change of 2.7% among films, against a bar of 2% and 22% for predicting no change", "least_change_taken_as_resolved": "4%"}, "mean coordination number": {"bar": "missed, with an error in a change of 13% (15% among films), against a bar of 10% and 69% for predicting no change", "least_change_taken_as_resolved": "17%"}}}, "density_g_per_cm3": {"mean": 3.071, "standard_error": 0.019, "cells": 6}, "youngs_modulus_gpa": {"mean": 90.234, "standard_error": 2.08, "cells": 5}, "refractive_index": {"mean": 1.692, "standard_error": 0.005, "cells": 4}, "static_dielectric_constant": {"mean": 9.138, "standard_error": 0.256, "cells": 4}, "tauc_gap_ev": {"mean": 5.158, "standard_error": 0.047, "cells": 4}, "mean_coordination": {"mean": 4.791, "standard_error": 0.031, "cells": 6}, "mean_bond_length_angstrom": {"mean": 2.056, "standard_error": 0.005, "cells": 6}, "formation_energy_ev_per_atom": {"mean": -3.115, "standard_error": 0.004, "cells": 6}, "reuss_lower_bound_on_youngs_modulus_gpa": 81.534, "neighbours": {"Al": {"O": {"number": 4.106, "median_distance_angstrom": 1.768}}, "Ca": {"O": {"number": 5.859, "median_distance_angstrom": 2.373}}, "Ge": {"O": {"number": 4.13, "median_distance_angstrom": 1.761}}, "O": {"Al": {"number": 1.58, "median_distance_angstrom": 1.768}, "Ca": {"number": 1.691, "median_distance_angstrom": 2.373}, "Ge": {"number": 0.277, "median_distance_angstrom": 1.761}}}, "spectrum": {"note": "Near and below the gap it includes the defect states that so fast a quench leaves.", "photon_energy_ev": [4.2, 4.7, 5.2, 5.7, 6.2, 6.7, 7.2, 7.7, 8.2], "epsilon_2": [0.0, 0.007, 0.025, 0.13, 0.276, 0.491, 0.797, 1.094, 1.549]}, "notes_on_the_results": {"remarks": ["Cell 3 gave no elastic constants. They came out unstable, which this method's noise can cause.", "HSE06's highest filled and lowest empty levels at Γ, which may be a defect's, lie 4.66, 4.66, 4.64, 4.91 eV apart in the cells. It puts the six levels on each side of the gap 1.16 eV further apart, on average, than r²SCAN does.", "Tauc's line is fitted to the cells' mean r²SCAN spectrum of independent electrons, raised by that much, where α is 30,000 to 200,000 cm⁻¹. α first reaches 10,000 cm⁻¹ at 5.50 eV and 100,000 cm⁻¹ at 6.90 eV.", "The cells' own indices are 1.680, 1.703, 1.699, 1.688, and those cells' mean density is 3.078 g/cm³."]}, "run_times": ["melt and quench on the learned potential PET-MAD-S 1.6 (with VASP's single points, to correct its pressure), 6 runs (98 to 101 atoms): 3,943 to 7,319 s each on 4 vCPUs (AMD EPYC, Intel Xeon).", "r²SCAN+rVV10 relaxation in VASP, 6 runs (98 to 101 atoms): 380 to 1,395 s each on 16 vCPUs (AMD EPYC, Intel Xeon).", "r²SCAN response to a field in VASP, 4 runs (99 to 101 atoms): 1,224 to 2,472 s each on 16 vCPUs (AMD EPYC, Intel Xeon).", "r²SCAN+rVV10 force constants in VASP, 4 runs (99 to 101 atoms): 1,321 to 1,486 s each on 16 vCPUs (AMD EPYC).", "r²SCAN+rVV10 elastic constants in VASP, 5 runs (98 to 101 atoms): 1,530 to 2,615 s each on 16 vCPUs (AMD EPYC, Intel Xeon).", "HSE06 levels in VASP, 4 runs (99 to 101 atoms): 141 to 243 s each on 16 vCPUs (AMD EPYC).", "r²SCAN optical spectrum in VASP, 4 runs (99 to 101 atoms): 623 to 701 s each on 16 vCPUs (AMD EPYC, Intel Xeon).", "r²SCAN+rVV10 elastic constants in VASP, with no result: 1,983 s on 16 vCPUs (AMD EPYC)."]}